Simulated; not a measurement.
{"formula": "BaTm2S4", "space_group": "Pnma", "property": "surface energy and band edges", "of": {"face": "(1 0 0)", "termination": "Ba, with S at 0.42 Å beneath it as cut"}, "method": {"name": "r²SCAN+rVV10 on a slab, with HSE06 for the band edges that are marked so", "program": "our DFT code", "known_error": "In our tests on ten faces, ionisation energies were on average 0.4 eV off in HSE06 and 0.8 in r²SCAN, and up to 1.1 and 1.7 too low (MgO), and seven faces' affinities 0.3 and 0.4 eV off on average, and up to 0.9 and 1.2; the surface energy is untested."}, "notes": ["The cut breaks 10.6 Ba–S (3.17 to 3.33 Å) and 3.5 Tm–S (2.73 Å) bonds per nm², for the two new faces together.", "The band edges leave out the 4f levels of Tm, which may really lie in the gap and set the ionisation energy or the affinity.", "The slab is bare and stoichiometric. A learned potential (PET-OMat) chose its cut and starting positions, from which r²SCAN+rVV10 relaxed it, with its middle held. A reconstruction may have been missed.", "The remaining notes are on the crystal's structure and ground state.", "Tm is calculated as trivalent, with its 4f electrons held in the core, so their moment and levels are left out. Its PAW file is pslibrary's, regenerated with an added f projector that was set by agreement with VASP.", "Tm's empty 4f level may really lie below the conduction band, and narrow the gap.", "The gap in r²SCAN+rVV10 is usually too narrow, unless a real 4f level lies inside it."], "structure": {"cell": {"a": 12.129, "b": 3.967, "c": 14.312}, "sites": [["Ba", "4c", 0.2415, 0.25, 0.1628], ["Tm", "4c", 0.0655, 0.25, 0.3916], ["Tm", "4c", 0.079, 0.25, 0.899], ["S", "4c", 0.0819, 0.25, 0.5764], ["S", "4c", 0.2933, 0.25, 0.8405], ["S", "4c", 0.3771, 0.25, 0.5232], ["S", "4c", 0.4768, 0.25, 0.283]], "relaxed_in": "r²SCAN+rVV10", "starting_structure": "a calculated one from the Materials Project", "slab": {"atoms": 56, "thickness_A": 24.3, "surface_cell": {"a": 3.97, "b": 14.31, "gamma": 90.0}}}, "values": {"surface_energy_J_per_m2": 0.86, "ionisation_energy_eV": 4.49, "electron_affinity_eV": 2.45, "ionisation_energy_hse06_eV": 4.79, "electron_affinity_hse06_eV": 2.21, "gap_at_face_eV": 2.04, "tensile_surface_stress_averaged_over_directions_N_per_m": -0.1, "outer_atoms_move_out_from_slab_middle_A": {"Ba": -0.28}}, "ground_state": {"method": "r²SCAN+rVV10", "program": "our DFT code", "energy_above_hull_meV_per_atom": 0, "magnetic_order_without_4f_moments": "none"}, "run_times": {"this_property": ["The learned potential PET-OMat, first guess at the structure, which DFT may not use (28 atoms): 14 s on 4 vCPUs (AMD EPYC).", "The learned potential PET-OMat, screening and relaxations of candidate slabs, 3 runs (at most 128 atoms): from 74 s (1 face) to 8.1 min (13 faces) on 16 vCPUs (AMD EPYC), summing to 12 min.", "Our DFT code, r²SCAN+rVV10 relaxation in a fixed cell, 6 runs (cell with vacuum): from 22 s (28 atoms, 10 k-points, 6 steps) to 85 s (84 atoms, 5 k-points, 6 steps) on 16 vCPUs, summing to 5.5 min.", "Our DFT code, r²SCAN+rVV10 single point, 9 runs: from 13 s (28 atoms, 36 k-points) to 2.2 min (84 atoms, 12 k-points, cell with vacuum) on 16 vCPUs, summing to 7.3 min.", "Our DFT code, r²SCAN+rVV10 single point, 4 runs (28 atoms): from 23 s (4 k-points, cell with vacuum) to 52 s (24 k-points) on 4 vCPUs, summing to 2.2 min.", "Our DFT code, r²SCAN+rVV10 single point with band energies, 3 runs (12 k-points, cell with vacuum): from 86 s (56 atoms, bands at 21 k-points) to 3.5 min (84 atoms, bands at 15 k-points) on 16 vCPUs, summing to 6.6 min.", "Our DFT code, r²SCAN+rVV10 single point with band energies (28 atoms, 12 k-points, bands at 1 k-point): 22 s on 4 vCPUs (AMD EPYC).", "Our DFT code, HSE06 single point (28 atoms, 12 k-points): 2.1 min on 32 vCPUs (Intel Xeon).", "Our DFT code, HSE06 single point, 3 runs (4 k-points, cell with vacuum): from 3.5 min (28 atoms) to 23 min (56 atoms) on 16 vCPUs, summing to 31 min.", "Together these used 18 vCPU-hours.", "These runs were for 3 cuts of its faces together."]}}